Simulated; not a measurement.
{"formula": "Y3O2(SeO3)2Cl", "space_group": "Pnma", "property": "relaxed structure and formation energy", "method": {"name": "r²SCAN", "program": "dft", "known_error": "On oxides and halides in our tests, it missed measured formation enthalpies by 0.07 eV per atom and volumes by 1% on average. Its competing phases and elements may have used any of our builds. Put on one zero, their energies agreed within 0.13 meV per atom in nine of ten, but about one magnetic run in fifty ended in another state."}, "notes": ["A learned potential took the relaxation's first steps, and DFT finished it. No distortion of lower symmetry was looked for, except any that an order of spins or orbitals brings, so the crystal may be unstable against one.", "The hull is built from a list of measured and predicted phases of these elements, in the same method. Most of those were relaxed by a learned potential and then loosely by DFT, which in a few left the potential's cell as it was.", "In our tests the cohesive energies of 22 transition metals missed by 0.4 eV per atom on average, and a compound carries its elements' errors in proportion.", "A label such as Y1 counts that element's sites, in the structure's order.", "The formation energy is relative to hcp Y (ferromagnetic in r²SCAN, unlike the real metal; the moments lower that metal by about 40 meV per Y atom), trigonal Se, Cl₂ molecules and O₂ molecules.", "Our list of phases has no other structure of this formula, so none was compared.", "The gap in r²SCAN is typically 20 to 30% too narrow, by our tests."], "values": {"formation_energy_eV_per_atom": -2.589, "energy_above_hull_meV_per_atom": 0, "cohesive_energy_eV_per_atom": 5.55, "band_gap_eV": 4.83, "gap_is_direct": false, "least_direct_gap_eV": 4.85, "density_g_per_cm3": 4.4, "volume_Å3_per_atom": 15.85, "magnetic_order": "none", "dimensions_of_bonding": 3, "is_polar": false, "nearest_neighbours_Å": {"Se–O": 1.67, "Y–O": 2.2, "Y–Cl": 2.98}, "neighbours": {"Y1": "6 O (2 at 2.26, 2 at 2.31 and 2 at 2.34 Å) and 2 Cl at 2.98 and 3.15 Å [1 more Cl at 3.64 Å]", "Y2": "6 O at 2.20 to 2.42 Å and 1 Cl at 2.98 Å", "Se": "3 O (1 at 1.67, 1 at 1.72 and 1 at 1.73 Å) [SeO₃ trigonal pyramid]", "Cl": "4 Y (3 at 2.98 and 1 at 3.15 Å)", "O1": "1 Se at 1.67 Å and 1 Y at 2.34 Å", "O2 and O3": "1 Se at 1.72 to 1.73 Å and 2 Y at 2.32 to 2.42 Å", "O4": "4 Y (2 at 2.20, 1 at 2.26 and 1 at 2.31 Å)"}, "shortest_distances_of_other_pairs_Å": {"Y–Y": 3.54}, "lowest_mixture_of_other_formulas": [{"formula": "Y5O4(SeO3)2Cl3", "space_group": "C2/m", "share_of_atoms": 0.476, "formation_energy_eV_per_atom": -2.839, "structure_is_by_analogy": true}, {"formula": "Y2(SeO3)3", "space_group": "P-1", "share_of_atoms": 0.444, "formation_energy_eV_per_atom": -2.039, "structure_is_by_analogy": true}, {"formula": "Y2O3", "space_group": "Ia-3", "share_of_atoms": 0.079, "formation_energy_eV_per_atom": -3.871, "structure_is_from": "the Materials Project"}], "energy_above_that_mixture_meV_per_atom": -23}, "structure": {"cell": {"a": 5.497, "b": 14.66, "c": 11.015}, "sites": [["Y", "4c", 0.0572, 0.25, 0.1466], ["Y", "8d", 0.0693, 0.068, 0.3572], ["Se", "8d", 0.0876, 0.6074, 0.1238], ["Cl", "4c", 0.0744, 0.25, 0.4773], ["O", "8d", 0.0763, 0.1358, 0.9983], ["O", "8d", 0.081, 0.0213, 0.8112], ["O", "8d", 0.1803, 0.0454, 0.5578], ["O", "8d", 0.1908, 0.6531, 0.744]], "relaxed_in": "r²SCAN", "before_relaxation": {"source": "a calculated one from the Materials Project", "space_group": "Pnma", "cell": {"a": 5.58, "b": 14.769, "c": 11.174}, "sites": [["Y", "4c", 0.0619, 0.25, 0.1475], ["Y", "8d", 0.0753, 0.0672, 0.3565], ["Se", "8d", 0.0928, 0.6085, 0.1229], ["Cl", "4c", 0.0702, 0.25, 0.476], ["O", "8d", 0.0699, 0.1361, 0.9999], ["O", "8d", 0.0777, 0.0227, 0.8101], ["O", "8d", 0.1748, 0.0455, 0.5575], ["O", "8d", 0.1854, 0.6525, 0.7442]]}}, "notes_on_the_results": {"notes": ["Through its 2 Cl and 6 O, Y1 shares edges with 8 Y, and corners with 2 Y and 2 Se. Through its 1 Cl and 6 O, Y2 shares edges with 6 Y, and corners with 1 Y and 4 Se. Through its 3 O, Se shares corners with 5 Y.", "The relaxed crystal is itself among the listed phases, one from the Materials Project, and the Materials Project or the COD lists a sample in its space group.", "No moments survive from a start with parallel spins.", "The band gap is indirect, from Γ to a point near k = (0.07, 0, 0.37). At their nearest, the two edges' k-points lie 0.22 Å⁻¹ apart. The least direct gap lies at a point near k = (0, 0, 0.22). Here k is in the reciprocal axes of the conventional cell."]}, "run_times": {"relaxation_and_ground_state": ["The learned potential PET-MAD, first guess at the structure, which DFT may not use (56 atoms): 20 s on 4 vCPUs (AMD EPYC).", "r²SCAN single point, 2 runs (56 atoms): 15 s (12 k-points, spin-polarised) and 20 s (48 k-points) on 16 vCPUs (AMD EPYC).", "r²SCAN relaxation (56 atoms, 12 k-points, 7 steps): 27 s on 16 vCPUs (AMD EPYC).", "r²SCAN single point with band energies, 3 runs (56 atoms, 12 k-points): from 13 s (bands at 7 k-points) to 50 s (bands at 40 k-points) on 16 vCPUs, summing to 1.7 min.", "Together these used 45 vCPU-minutes."]}}